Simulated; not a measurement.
{"material": "TiN(001) on NbSi₂(11−21) (C40 structure)", "family": "metal films on silicides and a germanide", "design": {"metal": "TiN(001)", "substrate": "NbSi2(11-21)"}, "interface": "TiN(001) on NbSi₂(11−21) (C40 structure)", "metal_structure": "rock salt", "model": "A clean film on a clean face, at 0 K. It is strained to a common cell with at least six of its atoms to a layer, and never to a smaller one or a multiple of that, even where the two lattices match, so it usually meets the face at many different sites. The work of adhesion is the work to part them, or twice the metal's surface energy if that is less. The contact angle follows from it by the Young–Dupré equation.", "method": "r²SCAN+rVV10 with PAW at 450 eV, in the DFT code. The learned potential PET-MAD searched for the face's reconstruction and the film's placing, and DFT relaxed the lowest that it found, with the ceramic's lower half held and the film's outer layers rigid. There is no dipole correction. Each material's crystal and surface energy, and an insulator's band edges, were calculated once beforehand, and aren't among this design's timed runs.", "check_against_measurements": {"summary": "No measurement of wetting was found for these crystals, so the values are unchecked. On insulating oxides and halides, the same method's changes were 0.73 J/m² off, against 0.84 for predicting none.", "properties": {}}, "known_limit": "The work to part is the strained film's, while the metal's surface energy is the unstrained one. The contact angle, the cap on the work of adhesion and any interface energy therefore mix the two, and may be biased where the strain changes the film's area by over 5%, as it does in this cell. The size of that bias wasn't calculated.", "warnings": ["To fit the cell, the film is strained by over 7% in one direction, far more than a thick film would hold. The work to part is that strained film's, while the metal's surface energy, which sets the contact angle and caps the work of adhesion, is the unstrained one.", "The film is perfectly ordered, and none of its elements is let gather at a face. Its contact angle is only formal."], "caution": "Some of these results are doubtful; see the notes after them.", "work_of_adhesion_J_per_m2": 1.91, "work_to_part_J_per_m2": 1.91, "work_to_part_before_sides_relax_J_per_m2": 3.21, "work_to_part_by_PET_MAD_J_per_m2": 1.29, "given_back_as_sides_relax_J_per_m2": {"film": 1.04, "ceramic": 0.26}, "contact_angle_degrees": 86, "metal_surface_energy_J_per_m2": 1.78, "ceramic_surface_energy_mean_of_both_faces_J_per_m2": 2.28, "first_layer_above_highest_ceramic_atom_angstrom": 1.98, "first_layer_to_nearest_ceramic_atom": {"N–Si": {"least_angstrom": 2.1, "mean_angstrom": 2.99, "film_atoms": 14, "film_atoms_near_the_least": 1, "near_means_within_angstrom": 0.35}, "N–Nb": {"least_angstrom": 2.25, "mean_angstrom": 3.25, "film_atoms": 14, "film_atoms_near_the_least": 4, "near_means_within_angstrom": 0.35}, "Ti–Si": {"least_angstrom": 2.56, "mean_angstrom": 2.82, "film_atoms": 14, "film_atoms_near_the_least": 9, "near_means_within_angstrom": 0.35}, "Ti–Nb": {"least_angstrom": 2.69, "mean_angstrom": 3.06, "film_atoms": 14, "film_atoms_near_the_least": 6, "near_means_within_angstrom": 0.35}}, "in_the_top_angstrom_of_a_cell_of_the_bare_face": "6 Si and 3 Nb", "area_angstrom2": 116.0, "film_principal_strains": [0.0237, -0.0932], "angle_as_laid_between_film_shortest_in_plane_bond_and_face_shortest_repeat_degrees": 0.0, "k_mesh": [3, 2, 1], "crystals": ["NbSi₂ is indexed in P6222, with a = 4.783 Å, c = 6.579 Å, as DFT relaxed it. It started from the Crystallography Open Database's entry 1532204, which PET-MAD relaxed first."], "structure_relaxed_by_PET_MAD": {"cell_angstrom": [[8.134, 0.0, 0.0], [-0.305, 14.26, 0.0], [0.0, 0.0, 27.192]], "elements": ["Si", "Si", "Nb", "Nb", "Si", "Si", "Si", "Si", "Si", "Si", "Nb", "Nb", "Si", "Si", "Nb", "Nb", "Si", "Si", "Si", "Si", "Nb", "Nb", "Si", "Si", "Si", "Si", "Si", "Si", "Nb", "Nb", "Si", "Si", "Nb", "Nb", "Si", "Si", "Si", "Si", "Nb", "Nb", "Si", "Si", "Si", "Si", "Si", "Si", "Nb", "Nb", "Si", "Si", "Nb", "Nb", "Si", "Si", "Si", "Si", "Nb", "Nb", "Si", "Si", "Nb", "Nb", "Si", "Si", "Si", "Si", "Si", "Si", "Nb", "Nb", "Si", "Si", "Ti", "Ti", "Ti", "Ti", "Ti", "Ti", "Ti", "Ti", "Ti", "Ti", "Ti", "Ti", "Ti", "Ti", "N", "N", "N", "N", "N", "N", "N", "N", "N", "N", "N", "N", "N", "N", "Ti", "Ti", "Ti", "Ti", "Ti", "Ti", "Ti", "Ti", "Ti", "Ti", "Ti", "Ti", "Ti", "Ti", "N", "N", "N", "N", "N", "N", "N", "N", "N", "N", "N", "N", "N", "N", "Ti", "Ti", "Ti", "Ti", "Ti", "Ti", "Ti", "Ti", "Ti", "Ti", "Ti", "Ti", "Ti", "Ti", "N", "N", "N", "N", "N", "N", "N", "N", "N", "N", "N", "N", "N", "N", "Ti", "Ti", "Ti", "Ti", "Ti", "Ti", "Ti", "Ti", "Ti", "Ti", "Ti", "Ti", "Ti", "Ti", "N", "N", "N", "N", "N", "N", "N", "N", "N", "N", "N", "N", "N", "N"], "positions_angstrom": [[1.046, 4.636, 5.5], [4.961, 11.766, 5.5], [7.816, 7.033, 5.618], [3.596, 14.163, 5.618], [2.636, 2.264, 5.646], [6.551, 9.394, 5.646], [4.183, 4.312, 5.845], [-0.036, 11.442, 5.845], [5.725, 1.698, 5.892], [1.506, 8.829, 5.892], [2.772, 6.521, 5.936], [6.687, 13.651, 5.936], [6.77, 4.823, 6.196], [2.55, 11.953, 6.196], [0.046, 2.428, 6.349], [3.961, 9.558, 6.349], [1.386, 0.116, 6.238], [5.301, 7.246, 6.238], [3.864, 1.526, 7.702], [7.779, 8.656, 7.702], [2.472, 3.879, 7.78], [6.386, 11.01, 7.78], [1.094, 6.215, 7.817], [5.008, 13.345, 7.817], [7.091, 0.904, 8.132], [2.872, 8.034, 8.132], [4.212, 5.809, 8.062], [-0.007, 12.939, 8.062], [5.675, 3.388, 8.029], [1.456, 10.518, 8.029], [1.406, 1.596, 8.445], [5.321, 8.727, 8.445], [6.728, 6.388, 8.499], [2.508, 13.518, 8.499], [-0.0, 4.05, 8.552], [3.915, 11.18, 8.552], [2.429, 5.509, 9.953], [6.396, 12.627, 9.977], [5.322, 0.742, 10.008], [1.045, 7.878, 10.023], [3.939, 3.098, 9.99], [7.888, 10.241, 10.149], [5.694, 4.873, 10.343], [1.482, 12.047, 10.472], [7.076, 2.619, 10.354], [2.801, 9.803, 10.398], [0.382, 0.18, 10.403], [4.187, 7.345, 10.389], [0.002, 5.566, 10.732], [3.922, 12.726, 10.692], [1.417, 3.236, 10.687], [5.326, 10.363, 10.769], [2.835, 0.9, 10.76], [6.693, 7.981, 10.759], [5.287, 2.481, 12.04], [1.137, 9.47, 12.269], [3.793, 4.722, 12.155], [7.902, 11.76, 12.542], [2.339, 7.075, 12.258], [6.6, 14.219, 12.367], [7.149, 4.042, 12.653], [3.025, 11.323, 12.691], [0.452, 1.786, 12.596], [4.139, 8.856, 12.641], [5.639, 6.424, 12.433], [1.559, 13.691, 12.704], [2.814, 2.407, 12.715], [6.67, 9.428, 12.71], [4.321, 0.29, 12.862], [-0.198, 7.223, 12.97], [1.326, 5.089, 13.354], [5.397, 12.214, 12.748], [7.663, 9.331, 15.116], [11.709, 9.299, 15.248], [9.842, 11.345, 15.32], [8.064, 13.446, 15.3], [13.983, 11.342, 15.212], [12.151, 13.286, 15.31], [10.321, 15.35, 14.984], [8.593, 17.415, 15.279], [14.455, 15.463, 14.653], [12.61, 17.417, 14.606], [11.008, 19.449, 15.334], [9.547, 7.309, 15.334], [14.935, 19.518, 15.306], [13.495, 7.327, 14.862], [13.748, 9.31, 15.359], [9.682, 9.317, 15.379], [7.873, 11.392, 15.096], [14.21, 13.423, 15.406], [11.869, 11.308, 15.169], [10.103, 13.372, 15.452], [8.278, 15.427, 15.369], [14.676, 17.51, 14.957], [12.421, 15.355, 15.046], [10.656, 17.389, 15.367], [8.957, 19.493, 15.302], [7.438, 7.276, 15.192], [12.965, 19.497, 15.363], [11.513, 7.252, 15.313], [7.385, 7.27, 17.383], [11.495, 7.271, 17.448], [9.664, 9.303, 17.451], [7.859, 11.338, 17.459], [13.741, 9.296, 17.429], [11.942, 11.336, 17.443], [10.154, 13.398, 17.461], [8.345, 15.425, 17.437], [14.217, 13.405, 17.423], [12.45, 15.436, 17.338], [10.671, 17.428, 17.41], [8.88, 19.483, 17.414], [14.674, 17.428, 17.46], [12.95, 19.48, 17.42], [7.636, 9.304, 17.376], [11.709, 9.305, 17.406], [9.903, 11.343, 17.416], [8.11, 13.382, 17.422], [13.974, 11.345, 17.378], [12.186, 13.388, 17.413], [10.404, 15.414, 17.405], [8.606, 17.452, 17.385], [14.455, 15.427, 17.44], [12.686, 17.444, 17.429], [10.918, 19.48, 17.419], [9.435, 7.263, 17.41], [14.982, 19.483, 17.39], [13.509, 7.267, 17.429], [7.632, 9.305, 19.58], [11.7, 9.305, 19.58], [9.913, 11.342, 19.58], [8.126, 13.379, 19.58], [13.98, 11.342, 19.58], [12.194, 13.379, 19.58], [10.407, 15.416, 19.58], [8.62, 17.454, 19.58], [14.474, 15.416, 19.58], [12.688, 17.454, 19.58], [10.901, 19.491, 19.58], [9.419, 7.268, 19.58], [14.968, 19.491, 19.58], [13.486, 7.268, 19.58], [13.733, 9.305, 19.58], [9.666, 9.305, 19.58], [7.88, 11.342, 19.58], [14.227, 13.379, 19.58], [11.947, 11.342, 19.58], [10.16, 13.379, 19.58], [8.374, 15.416, 19.58], [14.721, 17.454, 19.58], [12.441, 15.416, 19.58], [10.654, 17.454, 19.58], [8.868, 19.491, 19.58], [7.386, 7.268, 19.58], [12.935, 19.491, 19.58], [11.453, 7.268, 19.58], [7.386, 7.268, 21.692], [11.453, 7.268, 21.692], [9.666, 9.305, 21.692], [7.88, 11.342, 21.692], [13.733, 9.305, 21.692], [11.947, 11.342, 21.692], [10.16, 13.379, 21.692], [8.374, 15.416, 21.692], [14.227, 13.379, 21.692], [12.441, 15.416, 21.692], [10.654, 17.454, 21.692], [8.868, 19.491, 21.692], [14.721, 17.454, 21.692], [12.935, 19.491, 21.692], [7.632, 9.305, 21.692], [11.7, 9.305, 21.692], [9.913, 11.342, 21.692], [8.126, 13.379, 21.692], [13.98, 11.342, 21.692], [12.194, 13.379, 21.692], [10.407, 15.416, 21.692], [8.62, 17.454, 21.692], [14.474, 15.416, 21.692], [12.688, 17.454, 21.692], [10.901, 19.491, 21.692], [9.419, 7.268, 21.692], [14.968, 19.491, 21.692], [13.486, 7.268, 21.692]]}, "structure_relaxed_by_DFT": {"cell_angstrom": [[8.134, 0.0, 0.0], [-0.305, 14.26, 0.0], [0.0, 0.0, 27.192]], "elements": ["Si", "Si", "Nb", "Nb", "Si", "Si", "Si", "Si", "Si", "Si", "Nb", "Nb", "Si", "Si", "Nb", "Nb", "Si", "Si", "Si", "Si", "Nb", "Nb", "Si", "Si", "Si", "Si", "Si", "Si", "Nb", "Nb", "Si", "Si", "Nb", "Nb", "Si", "Si", "Si", "Si", "Nb", "Nb", "Si", "Si", "Si", "Si", "Si", "Si", "Nb", "Nb", "Si", "Si", "Nb", "Nb", "Si", "Si", "Si", "Si", "Nb", "Nb", "Si", "Si", "Nb", "Nb", "Si", "Si", "Si", "Si", "Si", "Si", "Nb", "Nb", "Si", "Si", "Ti", "Ti", "Ti", "Ti", "Ti", "Ti", "Ti", "Ti", "Ti", "Ti", "Ti", "Ti", "Ti", "Ti", "N", "N", "N", "N", "N", "N", "N", "N", "N", "N", "N", "N", "N", "N", "Ti", "Ti", "Ti", "Ti", "Ti", "Ti", "Ti", "Ti", "Ti", "Ti", "Ti", "Ti", "Ti", "Ti", "N", "N", "N", "N", "N", "N", "N", "N", "N", "N", "N", "N", "N", "N", "Ti", "Ti", "Ti", "Ti", "Ti", "Ti", "Ti", "Ti", "Ti", "Ti", "Ti", "Ti", "Ti", "Ti", "N", "N", "N", "N", "N", "N", "N", "N", "N", "N", "N", "N", "N", "N", "Ti", "Ti", "Ti", "Ti", "Ti", "Ti", "Ti", "Ti", "Ti", "Ti", "Ti", "Ti", "Ti", "Ti", "N", "N", "N", "N", "N", "N", "N", "N", "N", "N", "N", "N", "N", "N"], "positions_angstrom": [[1.046, 4.636, 5.5], [4.961, 11.766, 5.5], [7.816, 7.033, 5.618], [3.596, 14.163, 5.618], [2.636, 2.264, 5.646], [6.551, 9.394, 5.646], [4.183, 4.312, 5.845], [-0.036, 11.442, 5.845], [5.725, 1.698, 5.892], [1.506, 8.829, 5.892], [2.772, 6.521, 5.936], [6.687, 13.651, 5.936], [6.77, 4.823, 6.196], [2.55, 11.953, 6.196], [0.046, 2.428, 6.349], [3.961, 9.558, 6.349], [1.386, 0.116, 6.238], [5.301, 7.246, 6.238], [3.864, 1.526, 7.702], [7.779, 8.656, 7.702], [2.472, 3.879, 7.78], [6.386, 11.01, 7.78], [1.094, 6.215, 7.817], [5.008, 13.345, 7.817], [7.091, 0.904, 8.132], [2.872, 8.034, 8.132], [4.212, 5.809, 8.062], [-0.007, 12.939, 8.062], [5.675, 3.388, 8.029], [1.456, 10.518, 8.029], [1.406, 1.596, 8.445], [5.321, 8.727, 8.445], [6.728, 6.388, 8.499], [2.508, 13.518, 8.499], [0.0, 4.05, 8.552], [3.915, 11.18, 8.552], [2.422, 5.517, 9.958], [6.395, 12.635, 9.981], [5.328, 0.745, 10.004], [1.039, 7.881, 9.986], [3.921, 3.094, 9.991], [7.87, 10.249, 10.09], [5.696, 4.884, 10.355], [1.502, 12.042, 10.434], [7.082, 2.624, 10.372], [2.795, 9.784, 10.416], [0.37, 0.188, 10.413], [4.196, 7.35, 10.41], [-0.008, 5.569, 10.712], [3.929, 12.733, 10.68], [1.425, 3.255, 10.69], [5.319, 10.376, 10.756], [2.83, 0.895, 10.762], [6.7, 8.017, 10.763], [5.256, 2.47, 12.04], [1.078, 9.49, 12.254], [3.777, 4.734, 12.153], [7.887, 11.824, 12.382], [2.303, 7.087, 12.223], [6.596, 14.238, 12.418], [7.12, 4.066, 12.666], [2.984, 11.329, 12.668], [0.413, 1.818, 12.6], [4.16, 8.867, 12.624], [5.615, 6.446, 12.45], [1.532, 13.718, 12.743], [2.801, 2.426, 12.74], [6.701, 9.513, 12.758], [4.322, 0.286, 12.885], [-0.197, 7.232, 12.994], [1.33, 5.01, 13.192], [5.377, 12.22, 12.754], [7.62, 9.288, 15.178], [11.688, 9.27, 15.182], [9.814, 11.3, 15.238], [8.054, 13.402, 15.173], [14.008, 11.263, 15.101], [12.151, 13.212, 15.22], [10.295, 15.336, 14.952], [8.578, 17.404, 15.179], [14.457, 15.474, 14.684], [12.597, 17.409, 14.59], [10.986, 19.425, 15.267], [9.509, 7.289, 15.29], [14.947, 19.496, 15.289], [13.472, 7.267, 14.863], [13.697, 9.23, 15.376], [9.665, 9.281, 15.345], [7.864, 11.36, 15.173], [14.198, 13.372, 15.35], [11.863, 11.259, 15.154], [10.092, 13.329, 15.402], [8.266, 15.398, 15.338], [14.656, 17.496, 14.98], [12.405, 15.319, 15.054], [10.663, 17.388, 15.344], [8.936, 19.476, 15.266], [7.414, 7.239, 15.18], [12.952, 19.472, 15.326], [11.478, 7.209, 15.291], [7.364, 7.249, 17.306], [11.473, 7.248, 17.404], [9.653, 9.276, 17.425], [7.844, 11.317, 17.383], [13.718, 9.266, 17.383], [11.928, 11.304, 17.351], [10.133, 13.371, 17.383], [8.332, 15.397, 17.369], [14.197, 13.377, 17.344], [12.427, 15.398, 17.172], [10.658, 17.393, 17.359], [8.879, 19.457, 17.347], [14.661, 17.4, 17.393], [12.932, 19.456, 17.379], [7.616, 9.28, 17.358], [11.686, 9.278, 17.373], [9.893, 11.317, 17.375], [8.089, 13.351, 17.371], [13.953, 11.319, 17.337], [12.167, 13.363, 17.356], [10.388, 15.383, 17.354], [8.595, 17.428, 17.326], [14.431, 15.397, 17.376], [12.674, 17.415, 17.386], [10.899, 19.45, 17.381], [9.41, 7.236, 17.374], [14.971, 19.454, 17.361], [13.485, 7.23, 17.394], [7.614, 9.278, 19.534], [11.681, 9.278, 19.534], [9.895, 11.315, 19.534], [8.108, 13.352, 19.534], [13.962, 11.315, 19.534], [12.175, 13.352, 19.534], [10.389, 15.39, 19.534], [8.602, 17.427, 19.534], [14.456, 15.39, 19.534], [12.669, 17.427, 19.534], [10.883, 19.464, 19.534], [9.401, 7.241, 19.534], [14.95, 19.464, 19.534], [13.468, 7.241, 19.534], [13.715, 9.278, 19.534], [9.648, 9.278, 19.534], [7.861, 11.315, 19.534], [14.209, 13.352, 19.534], [11.928, 11.315, 19.534], [10.142, 13.352, 19.534], [8.355, 15.39, 19.534], [14.703, 17.427, 19.534], [12.422, 15.39, 19.534], [10.636, 17.427, 19.534], [8.849, 19.464, 19.534], [7.367, 7.241, 19.534], [12.916, 19.464, 19.534], [11.434, 7.241, 19.534], [7.367, 7.241, 21.647], [11.434, 7.241, 21.647], [9.648, 9.278, 21.647], [7.861, 11.315, 21.647], [13.715, 9.278, 21.647], [11.928, 11.315, 21.647], [10.142, 13.352, 21.647], [8.355, 15.39, 21.647], [14.209, 13.352, 21.647], [12.422, 15.39, 21.647], [10.636, 17.427, 21.647], [8.849, 19.464, 21.647], [14.703, 17.427, 21.647], [12.916, 19.464, 21.647], [7.614, 9.278, 21.647], [11.681, 9.278, 21.647], [9.895, 11.315, 21.647], [8.108, 13.352, 21.647], [13.962, 11.315, 21.647], [12.175, 13.352, 21.647], [10.389, 15.39, 21.647], [8.602, 17.427, 21.647], [14.456, 15.39, 21.647], [12.669, 17.427, 21.647], [10.883, 19.464, 21.647], [9.401, 7.241, 21.647], [14.95, 19.464, 21.647], [13.468, 7.241, 21.647]]}, "notes_on_the_results": {"warnings": ["The first layer has been pulled out of shape. For 1 of its 14 Ti, the nearest atom of the film's other layers is 2.80 Å away, against 2.11 Å as it was laid. Parting the film just behind that layer wasn't calculated."]}, "run_times": ["search of a film's placings with PET-MAD (184 atoms): 162 s on 16 vCPUs (AMD EPYC).", "r²SCAN+rVV10 relaxation of a slab, 5 runs (72 to 184 atoms): 48 to 968 s each on 16 vCPUs (AMD EPYC, Intel Xeon)."]}